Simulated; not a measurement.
{"formula": "Ca2Au3Ga4Ge", "space_group": "P-4m2", "property": "relaxed structure and formation energy", "method": {"name": "r²SCAN", "program": "our DFT code", "known_error": "On alloys and other crystals with few anions or none in our tests, it missed measured formation enthalpies by 0.05 eV per atom and volumes by 1.5% on average. Its competing phases and elements may have used any of our builds. Put on one zero, their energies agreed within 0.13 meV per atom in nine of ten, but about one magnetic run in fifty ended in another state."}, "notes": ["A learned potential took the relaxation's first steps, and DFT finished it. No distortion of lower symmetry was looked for, except any that an order of spins or orbitals brings, so the crystal may be unstable against one.", "The values with spin–orbit coupling rest on a further run, with no atom moved. All the others leave it out. In our tests on six compounds, our DFT code and VASP differed by 0.01 eV per atom on average in the coupling's effect on the formation energy.", "The hull is built from a list of measured and predicted phases of these elements, in the same method. Most of those were relaxed by a learned potential and then loosely by DFT, which in a few left the potential's cell as it was.", "In our tests the cohesive energies of 22 transition metals missed by 0.4 eV per atom on average, and a compound carries its elements' errors in proportion.", "The states at the Fermi level are averaged over about 0.1 eV.", "A label such as Au1 counts that element's sites, in the structure's order.", "The formation energy is relative to fcc Ca, fcc Au, α-Ga and diamond Ge.", "Our list of phases has no other structure of this formula, so none was compared."], "values": {"formation_energy_eV_per_atom": -0.547, "energy_above_hull_meV_per_atom": 23, "cohesive_energy_eV_per_atom": 3.51, "band_gap_eV": 0.0, "states_at_fermi_level_per_eV_per_atom": 0.36, "unenhanced_sommerfeld_coefficient_mJ_per_K2_per_mol_of_atoms": 0.85, "density_g_per_cm3": 8.43, "volume_Å3_per_atom": 20.14, "magnetic_order": "none", "formation_energy_with_spin_orbit_eV_per_atom": -0.565, "band_gap_with_spin_orbit_eV": 0.0, "states_at_fermi_level_with_spin_orbit_per_eV_per_atom": 0.36, "dimensions_of_bonding": 3, "is_polar": false, "nearest_neighbours_Å": {"Au–Ga": 2.49, "Ga–Ge": 2.62, "Ca–Ga": 3.27}, "neighbours": {"Ca": "8 Ga (4 at 3.27 and 4 at 3.48 Å), 6 Au (4 at 3.28 and 2 at 3.48 Å) and 2 Ge at 3.48 Å", "Au1": "4 Ga at 2.62 Å, 4 Ge at 3.03 Å and 4 Ca at 3.48 Å [distorted cuboctahedron]", "Au2": "5 Ga (1 at 2.49 and 4 at 2.61 Å) and 4 Ca at 3.28 Å", "Ga1 and Ga2": "4 Au at 2.61 Å, 4 Ga at 3.03 Å and 4 Ca at 3.48 Å [distorted cuboctahedron]", "Ga3": "3 Au (1 at 2.49 and 2 at 2.62 Å), 2 Ge at 2.62 Å and 4 Ca at 3.27 Å", "Ge": "4 Ga at 2.62 Å, 4 Au at 3.03 Å and 4 Ca at 3.48 Å [distorted cuboctahedron]"}, "lowest_mixture_of_other_formulas": [{"formula": "Ca2Au3Ga5", "space_group": "Ibam", "share_of_atoms": 0.667, "formation_energy_eV_per_atom": -0.584, "structure_is_from": "Alexandria"}, {"formula": "CaAuGe", "space_group": "Pnma", "share_of_atoms": 0.2, "formation_energy_eV_per_atom": -0.788, "structure_is_from": "the Materials Project"}, {"formula": "AuGa2", "space_group": "Fm-3m", "share_of_atoms": 0.1, "formation_energy_eV_per_atom": -0.225, "structure_is_from": "the Materials Project"}, {"formula": "Ge", "share_of_atoms": 0.033}], "energy_above_that_mixture_meV_per_atom": 23}, "structure": {"cell": {"a": 4.284, "c": 10.977}, "sites": [["Ca", "2g", 0, 0.5, 0.2501], ["Au", "1a", 0, 0, 0], ["Au", "2g", 0, 0.5, 0.6351], ["Ga", "1c", 0.5, 0.5, 0.5], ["Ga", "1d", 0, 0, 0.5], ["Ga", "2g", 0, 0.5, 0.8622], ["Ge", "1b", 0.5, 0.5, 0]], "relaxed_in": "r²SCAN", "before_relaxation": {"source": "a calculated one from the Alexandria database", "space_group": "P-4m2", "cell": {"a": 4.336, "c": 11.139}, "sites": [["Ca", "2g", 0, 0.5, 0.248], ["Au", "1a", 0, 0, 0], ["Au", "2g", 0, 0.5, 0.636], ["Ga", "1c", 0.5, 0.5, 0.5], ["Ga", "1d", 0, 0, 0.5], ["Ga", "2g", 0, 0.5, 0.8628], ["Ge", "1b", 0.5, 0.5, 0]]}}, "notes_on_the_results": {"notes": ["No lower state came from starting with parallel spins."]}, "run_times": {"relaxation_and_ground_state": ["The learned potential PET-MAD, first guess at the structure, which DFT may not use (10 atoms): 18 s on 4 vCPUs (AMD EPYC).", "Our DFT code, r²SCAN single point, 5 runs (10 atoms): from 14 s (192 k-points, light settings) to 27 s (432 k-points) on 4 vCPUs (AMD EPYC), summing to 1.9 min.", "Our DFT code, r²SCAN relaxation (10 atoms, 196 k-points, 5 steps): 13 s on 16 vCPUs (AMD EPYC).", "Our DFT code, r²SCAN single point with band energies (10 atoms, 256 k-points, bands at 121 k-points): 17 s on 16 vCPUs (AMD EPYC).", "Our DFT code, r²SCAN single point with density of states (10 atoms, 147 k-points, 1,176-point k-mesh for the density of states): 16 s on 16 vCPUs (AMD EPYC).", "Our DFT code, r²SCAN+SOC single point with density of states (10 atoms, 147 k-points, 1,176-point k-mesh for the density of states): 48 s on 16 vCPUs (AMD EPYC).", "Together these used 34 vCPU-minutes."]}}